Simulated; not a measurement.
{"formula": "Sr2BiRhO6", "space_group": "C2/m", "property": "band gap", "method": {"name": "HSE06, without phonons or spin–orbit coupling, but for the values that name the coupling", "program": "dft"}, "notes": ["The change that spin–orbit coupling makes to the gap is from HSE06 made self-consistent with it.", "Coordinates of k are in the reciprocal axes of the conventional cell."], "structure": {"cell": {"a": 9.889, "b": 5.708, "c": 5.858, "beta": 125.34}, "sites": [["Sr", "4i", 0.2459, 0, 0.7351], ["Bi", "2a", 0, 0, 0], ["Rh", "2d", 0, 0.5, 0.5], ["O", "4i", 0.2575, 0, 0.1673], ["O", "8j", 0.053, 0.2551, 0.3087]], "relaxed_in": "r²SCAN", "starting_structure": "a calculated one, made by putting other elements into a structure from the Materials Project or the Crystallography Open Database and relaxing it with the learned potential PET-OMat"}, "values": {"band_gap_eV": 0.97, "gap_type": "indirect", "valence_top_at": "zone-boundary point k = (1, 0, 0)", "conduction_bottom_at": "zone-boundary point k = (0.5, 0.5, −0.5)", "least_direct_gap_eV": 1.17, "least_direct_gap_at": "zone-boundary point k = (0.5, 0.5, −0.5)", "band_gap_with_spin_orbit_eV": 1.02, "least_direct_gap_with_spin_orbit_eV": 1.2}, "ground_state": {"method": "r²SCAN", "program": "dft", "energy_above_hull_meV_per_atom": 38, "band_gap_eV": 0.14, "band_gap_with_spin_orbit_eV": 0.19, "magnetic_order": "none"}, "notes_on_the_results": {"notes": ["The coupling changes the ground state's gap, and its direct gaps on average, by so little that the bands are taken not to be inverted by it."], "on_the_method": {"known_error": "In our tests on 13 compounds of Ru, Rh or Os without moments, to which it gave under 2.3 eV, HSE06's gap was always wider than the measured one, by 0.35 eV on average."}}, "run_times": {"this_property": ["HSE06 single point with band energies (10 atoms, 5×5×5 k-mesh, bands at 8 k-points): 23 s on 16 vCPUs (AMD EPYC).", "HSE06 single point (10 atoms, 5×5×5 k-mesh): 35 s on 16 vCPUs (AMD EPYC).", "HSE06+SOC single point with band energies (10 atoms, 5×5×5 k-mesh, bands at 3 k-points): 3.7 min on 16 vCPUs (AMD EPYC).", "Together these used 75 vCPU-minutes."]}}